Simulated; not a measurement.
{"formula": "IrPdPt", "space_group": "P3m1", "property": "Bader charges", "method": {"name": "r²SCAN, with Bader's analysis of the density", "program": "our DFT code", "known_error": "In our tests on over 100 crystals, our DFT code's and VASP's mean charges of an element differed by 0.01 e in the median, and by about 0.3 e at most, in perchlorates, where our DFT code's match a calculation with all the electrons."}, "notes": ["A Bader charge is not an oxidation state: in a salt it's usually smaller, and in an alloy it also counts how the atoms share the space.", "Our own script averages the atoms' charges, and gives any maximum of the density on a bond between two like atoms of a non-metal or metalloid to those atoms.", "Electrons between the atoms, as in an electride, count as an atom's unless the density has a maximum there.", "The values leave out spin–orbit coupling."], "structure": {"cell": {"a": 2.755, "c": 6.727}, "sites": [["Ir", "1a", 0, 0, 0], ["Pd", "1b", "1/3", "2/3", 0.3271], ["Pt", "1c", "2/3", "1/3", 0.6683]], "relaxed_in": "r²SCAN", "starting_structure": "a calculated one from the Alexandria database"}, "values": {"mean_charges_e": {"Ir": 0.03, "Pd": 0.06, "Pt": -0.1}, "mean_basin_volumes_Å3": {"Ir": 15.0, "Pd": 13.9, "Pt": 15.4}}, "ground_state": {"method": "r²SCAN", "program": "our DFT code", "energy_above_hull_meV_per_atom": 94, "magnetic_order": "none"}, "run_times": {"this_property": ["Our DFT code, r²SCAN single point with Bader charges (3 atoms, 4,608 k-points): 27 s on 4 vCPUs (Intel Xeon)."]}}